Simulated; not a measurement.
{"formula": "Zr8ON2", "space_group": "C2/m", "property": "surface energy and work function", "of": {"face": "(1 0 0)", "termination": "Zr, with Zr3N at 0.67 Å beneath it as cut"}, "method": {"name": "r²SCAN on a slab", "program": "dft", "known_error": "In our r²SCAN tests, work functions were 0.2 eV too low on average and up to 0.7 (37 faces of 16 crystals), and five elements' mean surface energies within 21% of measurement; compounds' are untested."}, "notes": ["The surface stress is rough: in our test on one face of a metal, it went from 0.8 to 1.9 N/m with the mesh and the thickness.", "The cut breaks 32.0 Zr–Zr (3.15 to 3.36 Å) and 5.3 Zr–N (2.18 Å) bonds per nm², for the two new faces together.", "The slab is bare and stoichiometric. A learned potential (PET-OMat) chose its cut and starting positions, from which r²SCAN relaxed it. A reconstruction may have been missed, and no other thickness was tried."], "structure": {"cell": {"a": 10.286, "b": 7.688, "c": 4.88, "beta": 91.27}, "sites": [["Zr", "4i", 0.1741, 0, 0.7341], ["Zr", "4i", 0.3904, 0, 0.2469], ["Zr", "8j", 0.1058, 0.2143, 0.2387], ["O", "2a", 0, 0, 0], ["N", "4i", 0.3858, 0, 0.7399]], "relaxed_in": "r²SCAN", "starting_structure": "a calculated one from the Alexandria database", "slab": {"atoms": 22, "thickness_A": 10.3, "surface_cell": {"a": 4.88, "b": 7.69, "gamma": 90.0}}}, "values": {"surface_energy_J_per_m2": 1.88, "work_function_eV": 3.41, "tensile_surface_stress_averaged_over_directions_N_per_m": 2.1, "outer_atoms_move_out_from_slab_middle_A": {"Zr": -0.04}}, "ground_state": {"method": "r²SCAN", "program": "dft", "energy_above_hull_meV_per_atom": 10, "magnetic_order": "none"}, "notes_on_the_results": {"notes": ["Another cut of this face gives 1.94 J/m²."]}, "run_times": {"this_property": ["The learned potential PET-OMat, first guess at the structure, which DFT may not use (11 atoms): 10 s on 4 vCPUs (Intel Xeon).", "The learned potential PET-OMat, screening and relaxations of candidate slabs, 3 runs (at most 112 atoms): from 37 s (1 face) to 4.0 min (12 faces) on 16 vCPUs (AMD EPYC), summing to 5.6 min.", "r²SCAN relaxation in a fixed cell, 2 runs (cell with vacuum): 64 s (33 atoms, 36 k-points, 5 steps) and 2.3 min (66 atoms, 18 k-points, 8 steps) on 16 vCPUs (AMD EPYC).", "r²SCAN relaxation in a fixed cell (22 atoms, 40 k-points, cell with vacuum, 5 steps): 58 s on 4 vCPUs (Intel Xeon 6975P-C).", "r²SCAN single point, 4 runs: from 48 s (11 atoms, 1,134 k-points) to 5.2 min (33 atoms, 81 k-points, cell with vacuum) on 4 vCPUs (Intel Xeon), summing to 12 min.", "r²SCAN single point (66 atoms, 45 k-points, cell with vacuum): 2.2 min on 16 vCPUs (AMD EPYC).", "r²SCAN single point (22 atoms, 630 k-points): 6 s on one H100 GPU.", "r²SCAN relaxation in a fixed cell, 3 runs (cell with vacuum): from 76 s (22 atoms, 48 k-points, 6 steps) to 1.9 min (44 atoms, 24 k-points, 7 steps) on 16 vCPUs (Intel Xeon), summing to 5.0 min.", "r²SCAN single point, 6 runs: from 76 s (11 atoms, 1,188 k-points) to 2.4 min (22 atoms, 660 k-points) on 16 vCPUs (Intel Xeon), summing to 11 min.", "Together these used 8.1 vCPU-hours and 6 s of an H100.", "These runs were for 6 cuts of its faces together."]}}